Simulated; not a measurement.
{"material": "Ag₃In on Si(001)", "family": "metallic compounds on silicon and germanium", "design": {"semiconductor": "Si", "face": "(001)", "contact": "Ag3In"}, "name": "Ag₃In on Si(001)", "semiconductor": "Si", "semiconductor_face": "(001)", "contact": "Ag3In", "contact_structure": "relaxed from COD 1510013", "contact_space_group": "Pm-3m", "spin": "none, so any magnetic order is left out", "terminating_element": null, "segregated_element": null, "method": "Periodic cells of alternating semiconductor and contact, each with two interfaces and its own orientation of the contact, which takes the strain. The learned potential PET-MAD chose each cell's endings and arrangement. Our DFT code then relaxed all but the semiconductor's middle in r²SCAN (PAW, 480 eV). A barrier joins r²SCAN's Fermi level to the bulk's HSE06 band edges through the electrostatic potential in that middle, with spin–orbit coupling in the valence edge. It and the interface energy are means of the cell's two interfaces. The interface energy is against the bulk semiconductor and the strained contact, whose strain energy is the learned potential's, at the chemical potentials given, which are in the middle of any range that is left free, and against the pure element for any added atoms. That with no reservoir has each cell at the potentials that favour it least, of those that the two crystals allow. A relaxation has settled once its forces are under 0.12 eV/Å and the next step promises under 0.03 eV, or once they are under 0.35 eV/Å and two steps have gained under 0.03 eV.", "check_against_measurements": {"summary": "This method failed its comparison with measurements on such contacts. Against published barriers of 12 compound contacts on Si and Ge, half of them sputtered nitrides and most with one reading, it was 0.30 eV off (root mean square). The difference between two contacts was 0.36 eV off, which is worse than the 0.26 eV of predicting none, and had the right sign in only 7 of 18 pairs that differ by 0.2 eV or more. Three of the nitrides, including the worst miss, had an amorphous layer at the interface, which the calculation lacks, but it fails without them too. SiGe and interface energies are unchecked. So these values are this method's, and aren't known to be a real contact's.", "properties": {}}, "notes": ["with one cell, the barrier is that of the arrangement found, and another search could give a different one", "every interface is clean and at 0 K; the search lets the outer 3 to 4 Å of each crystal mix, which for a reactive metal can take up most or all of the contact, as that may be only 11 Å thick", "the search is short and can miss the lowest arrangement, and the barriers have no image lowering or band bending", "the k-mesh is shifted to leave out the zone's centre, so states at a band's very edge aren't sampled; a negative barrier means that the Fermi level lies in the band, and its size is rough", "VASP supplied the band edges' small steps from the k-mesh to the true extrema, and the spin–orbit shift"], "electron_barrier_eV": 0.71, "hole_barrier_eV": 0.41, "hse06_band_gap_eV": 1.12, "interface_energy_J_per_m2": 0.89, "interface_energy_with_no_reservoir_J_per_m2": 0.92, "values_are": "means over the cells", "cells_without_a_result": 0, "barrier_standard_error_eV": 0.14, "barrier_standard_error_is": "from the 0.14 eV by which such a contact's cells usually scatter", "chemical_potentials_against_the_elements_eV": {"Si": 0.0, "Ag": -0.03, "In": -0.08}, "cells": [{"contact_face": "(100)", "contact_strains_percent": [2.7, 2.7], "area_angstrom2": 74.0, "formula": "Ag40In16Si80", "electron_barrier_eV": 0.71, "hole_barrier_eV": 0.41, "interface_energy_J_per_m2": 0.89, "k_mesh": [4, 4, 1], "largest_force_eV_per_angstrom": 0.017, "relaxation_settled": true, "thickest_mixed_layer_angstrom": 0.0, "contact_atoms": 56, "contact_atoms_over_3.6_angstrom_from_the_semiconductors": 40, "structure_from_the_learned_potential": {"lattice_angstrom": [[3.846, 7.693, 0.0], [-7.693, 3.846, 0.0], [-4.161, 1.038, 36.733]], "species": ["Ag", "Ag", "Ag", "Ag", "Ag", "Ag", "Ag", "Ag", "Ag", "Ag", "In", "Ag", "Ag", "In", "In", "In", "Si", "Si", "Si", "Si", "Si", "Si", "Si", "Si", "Si", "Si", "Si", "Si", "Si", "Si", "Si", "Si", "Si", "Si", "Si", "Si", "Si", "Si", "Si", "Si", "Si", "Si", "Si", "Si", "Si", "Si", "Si", "Si", "Si", "Si", "Si", "Si", "Si", "Si", "Si", "Si", "Si", "Si", "Si", "Si", "Si", "Si", "Si", "Si", "Si", "Si", "Si", "Si", "Si", "Si", "Si", "Si", "Si", "Si", "Si", "Si", "Si", "Si", "Si", "Si", "Si", "Si", "Si", "Si", "Si", "Si", "Si", "Si", "Si", "Si", "Si", "Si", "Si", "Si", "Si", "Si", "In", "In", "In", "Ag", "Ag", "In", "Ag", "Ag", "Ag", "Ag", "Ag", "Ag", "Ag", "Ag", "Ag", "Ag", "Ag", "In", "Ag", "In", "Ag", "In", "Ag", "In", "Ag", "Ag", "Ag", "Ag", "Ag", "Ag", "Ag", "Ag", "Ag", "In", "Ag", "In", "Ag", "In", "Ag", "In"], "cartesian_positions_angstrom": [[0.152, 9.061, -14.423], [-3.681, 11.012, -14.423], [-4.666, 4.309, -14.37], [-0.832, 2.395, -14.372], [1.139, 6.152, -14.32], [-2.648, 8.104, -14.303], [-5.603, 7.244, -14.264], [-1.727, 5.215, -14.249], [-6.585, 5.228, -12.464], [-2.785, 3.245, -12.431], [-3.668, 6.274, -12.346], [-4.546, 9.139, -12.337], [-0.739, 7.277, -12.31], [-1.775, 10.068, -12.301], [2.055, 8.103, -12.307], [0.145, 4.042, -12.141], [-0.034, 5.894, -10.309], [0.008, 1.161, -10.147], [-3.849, 10.266, -10.116], [-3.825, 2.7, -10.101], [-3.819, 5.124, -10.01], [1.876, 5.84, -8.914], [-1.898, 1.922, -8.897], [-1.915, 9.736, -8.837], [-5.79, 5.664, -8.834], [-1.868, 5.715, -8.847], [1.931, 3.853, -7.592], [-1.93, 7.713, -7.568], [1.848, 7.712, -7.484], [-1.829, 3.819, -7.463], [-5.775, 3.853, -7.354], [-0.052, 7.7, -6.124], [-3.79, 3.839, -6.104], [-3.849, 7.699, -6.175], [-7.751, 3.85, -6.101], [0.069, 3.841, -6.119], [0.0, 9.616, -4.76], [-3.846, 5.77, -4.76], [-3.846, 9.616, -4.76], [0.0, 1.923, -4.76], [0.0, 5.77, -4.76], [1.923, 5.77, -3.4], [-1.923, 1.923, -3.4], [-1.923, 5.77, -3.4], [-1.923, 9.616, -3.4], [-5.77, 5.77, -3.4], [1.923, 7.693, -2.04], [-1.923, 3.846, -2.04], [-1.923, 7.693, -2.04], [-5.77, 3.846, -2.04], [-5.77, 7.693, -2.04], [-3.846, 7.693, -0.68], [-7.693, 3.846, -0.68], [0.0, 3.846, -0.68], [0.0, 7.693, -0.68], [-3.846, 3.846, -0.68], [-3.846, 9.616, 0.68], [0.0, 1.923, 0.68], [0.0, 5.77, 0.68], [0.0, 9.616, 0.68], [-3.846, 5.77, 0.68], [-1.923, 5.77, 2.04], [-1.923, 9.616, 2.04], [-5.77, 5.77, 2.04], [1.923, 5.77, 2.04], [-1.923, 1.923, 2.04], [-1.923, 7.693, 3.4], [-5.77, 3.846, 3.4], [-5.77, 7.693, 3.4], [1.923, 7.693, 3.4], [-1.923, 3.846, 3.4], [0.0, 3.846, 4.76], [0.0, 7.693, 4.76], [-3.846, 3.846, 4.76], [-3.846, 7.693, 4.76], [-3.846, 11.539, 4.76], [-0.058, 5.776, 6.103], [0.053, 9.61, 6.123], [-3.915, 5.775, 6.118], [-3.787, 9.612, 6.1], [0.006, 1.917, 6.175], [1.928, 5.766, 7.351], [-2.018, 5.798, 7.464], [-1.846, 9.598, 7.483], [-1.913, 1.905, 7.566], [-5.775, 5.766, 7.592], [-1.978, 3.902, 8.846], [1.944, 3.956, 8.83], [1.917, 7.576, 8.834], [-1.943, 7.695, 8.893], [-5.724, 3.778, 8.91], [-0.027, 4.493, 10.008], [-0.016, 6.918, 10.094], [-3.843, 10.883, 10.11], [-3.851, 8.45, 10.14], [-3.816, 3.712, 10.302], [-3.971, 5.554, 12.142], [-2.023, 9.196, 12.283], [1.795, 7.239, 12.291], [-3.082, 2.346, 12.311], [-6.971, 4.311, 12.329], [-0.149, 3.33, 12.34], [-1.043, 6.351, 12.419], [-4.935, 8.221, 12.459], [-2.094, 4.389, 14.249], [-5.914, 6.206, 14.259], [-1.174, 1.502, 14.299], [-4.965, 3.449, 14.315], [-2.989, 7.213, 14.36], [0.842, 5.301, 14.362], [-0.129, 8.235, 14.412], [-3.984, 10.134, 14.412], [-4.951, 8.159, 16.336], [-3.994, 5.314, 16.347], [-1.09, 6.269, 16.358], [-0.15, 3.385, 16.321], [-6.901, 4.389, 16.35], [-2.064, 9.176, 16.362], [-3.031, 2.479, 16.352], [1.786, 7.264, 16.381], [-5.921, 6.278, 18.367], [-3.02, 7.235, 18.362], [-2.059, 4.365, 18.358], [0.828, 5.299, 18.34], [-3.99, 10.116, 18.356], [-4.964, 3.409, 18.364], [-0.145, 8.22, 18.37], [-1.117, 1.498, 18.384], [-4.955, 8.164, 20.377], [-3.985, 5.331, 20.378], [-1.083, 6.254, 20.378], [-0.134, 3.414, 20.405], [-6.895, 4.376, 20.37], [-2.068, 9.16, 20.363], [-3.032, 2.485, 20.388], [1.775, 7.227, 20.342]]}, "structure_relaxed_in_r2scan": {"lattice_angstrom": [[3.846, 7.693, 0.0], [-7.693, 3.846, 0.0], [-4.135, 1.004, 36.734]], "species": ["Ag", "Ag", "Ag", "Ag", "Ag", "Ag", "Ag", "Ag", "Ag", "Ag", "In", "Ag", "Ag", "In", "In", "In", "Si", "Si", "Si", "Si", "Si", "Si", "Si", "Si", "Si", "Si", "Si", "Si", "Si", "Si", "Si", "Si", "Si", "Si", "Si", "Si", "Si", "Si", "Si", "Si", "Si", "Si", "Si", "Si", "Si", "Si", "Si", "Si", "Si", "Si", "Si", "Si", "Si", "Si", "Si", "Si", "Si", "Si", "Si", "Si", "Si", "Si", "Si", "Si", "Si", "Si", "Si", "Si", "Si", "Si", "Si", "Si", "Si", "Si", "Si", "Si", "Si", "Si", "Si", "Si", "Si", "Si", "Si", "Si", "Si", "Si", "Si", "Si", "Si", "Si", "Si", "Si", "Si", "Si", "Si", "Si", "In", "In", "In", "Ag", "Ag", "In", "Ag", "Ag", "Ag", "Ag", "Ag", "Ag", "Ag", "Ag", "Ag", "Ag", "Ag", "In", "Ag", "In", "Ag", "In", "Ag", "In", "Ag", "Ag", "Ag", "Ag", "Ag", "Ag", "Ag", "Ag", "Ag", "In", "Ag", "In", "Ag", "In", "Ag", "In"], "cartesian_positions_angstrom": [[0.138, 9.061, -14.437], [-3.7, 11.027, -14.465], [-4.687, 4.334, -14.37], [-0.857, 2.396, -14.377], [1.139, 6.182, -14.332], [-2.641, 8.117, -14.304], [-5.621, 7.251, -14.235], [-1.744, 5.219, -14.252], [-6.611, 5.231, -12.46], [-2.778, 3.256, -12.428], [-3.686, 6.28, -12.309], [-4.534, 9.14, -12.353], [-0.738, 7.274, -12.303], [-1.784, 10.089, -12.291], [2.051, 8.113, -12.297], [0.141, 4.06, -12.132], [-0.046, 5.903, -10.283], [0.027, 1.149, -10.125], [-3.866, 10.256, -10.101], [-3.805, 2.7, -10.081], [-3.817, 5.118, -9.966], [1.871, 5.828, -8.899], [-1.883, 1.918, -8.892], [-1.912, 9.728, -8.842], [-5.787, 5.655, -8.801], [-1.868, 5.718, -8.821], [1.927, 3.85, -7.576], [-1.932, 7.714, -7.555], [1.849, 7.712, -7.482], [-1.825, 3.813, -7.458], [-5.768, 3.836, -7.345], [-0.051, 7.7, -6.122], [-3.785, 3.835, -6.103], [-3.851, 7.7, -6.17], [-7.749, 3.848, -6.104], [0.066, 3.841, -6.112], [0.0, 9.616, -4.76], [-3.846, 5.77, -4.76], [-3.846, 9.616, -4.76], [0.0, 1.923, -4.76], [0.0, 5.77, -4.76], [1.923, 5.77, -3.4], [-1.923, 1.923, -3.4], [-1.923, 5.77, -3.4], [-1.923, 9.616, -3.4], [-5.77, 5.77, -3.4], [1.923, 7.693, -2.04], [-1.923, 3.846, -2.04], [-1.923, 7.693, -2.04], [-5.77, 3.846, -2.04], [-5.77, 7.693, -2.04], [-3.846, 7.693, -0.68], [-7.693, 3.846, -0.68], [0.0, 3.846, -0.68], [0.0, 7.693, -0.68], [-3.846, 3.846, -0.68], [-3.846, 9.616, 0.68], [0.0, 1.923, 0.68], [0.0, 5.77, 0.68], [0.0, 9.616, 0.68], [-3.846, 5.77, 0.68], [-1.923, 5.77, 2.04], [-1.923, 9.616, 2.04], [-5.77, 5.77, 2.04], [1.923, 5.77, 2.04], [-1.923, 1.923, 2.04], [-1.923, 7.693, 3.4], [-5.77, 3.846, 3.4], [-5.77, 7.693, 3.4], [1.923, 7.693, 3.4], [-1.923, 3.846, 3.4], [0.0, 3.846, 4.76], [0.0, 7.693, 4.76], [-3.846, 3.846, 4.76], [-3.846, 7.693, 4.76], [-3.846, 11.539, 4.76], [-0.061, 5.781, 6.102], [0.052, 9.61, 6.121], [-3.913, 5.775, 6.111], [-3.79, 9.615, 6.103], [0.006, 1.916, 6.168], [1.923, 5.781, 7.343], [-2.02, 5.804, 7.456], [-1.847, 9.598, 7.479], [-1.912, 1.903, 7.553], [-5.773, 5.766, 7.575], [-1.976, 3.899, 8.819], [1.943, 3.962, 8.798], [1.914, 7.582, 8.839], [-1.961, 7.7, 8.888], [-5.716, 3.788, 8.899], [-0.027, 4.501, 9.963], [-0.039, 6.919, 10.077], [-3.826, 10.897, 10.099], [-3.871, 8.464, 10.122], [-3.796, 3.712, 10.28], [-3.974, 5.554, 12.131], [-2.038, 9.193, 12.293], [1.797, 7.221, 12.286], [-3.096, 2.342, 12.3], [-6.992, 4.322, 12.348], [-0.147, 3.335, 12.305], [-1.055, 6.357, 12.422], [-4.916, 8.229, 12.458], [-2.091, 4.398, 14.248], [-5.908, 6.212, 14.232], [-1.194, 1.501, 14.3], [-4.974, 3.436, 14.327], [-2.976, 7.222, 14.372], [0.853, 5.285, 14.364], [-0.126, 8.249, 14.432], [-3.981, 10.132, 14.459], [-4.954, 8.137, 16.344], [-4.0, 5.304, 16.339], [-1.069, 6.269, 16.377], [-0.141, 3.388, 16.311], [-6.902, 4.401, 16.344], [-2.07, 9.166, 16.386], [-3.024, 2.499, 16.358], [1.78, 7.246, 16.391], [-5.924, 6.251, 18.366], [-3.016, 7.226, 18.369], [-2.05, 4.379, 18.362], [0.844, 5.276, 18.37], [-3.995, 10.103, 18.351], [-4.96, 3.405, 18.359], [-0.132, 8.22, 18.377], [-1.126, 1.508, 18.358], [-4.95, 8.129, 20.371], [-3.974, 5.324, 20.388], [-1.072, 6.227, 20.385], [-0.14, 3.394, 20.417], [-6.905, 4.36, 20.351], [-2.057, 9.155, 20.341], [-3.02, 2.492, 20.382], [1.786, 7.228, 20.337]]}}], "run_times": ["structure search with the learned potential PET-MAD (136 atoms): 869 s on 16 vCPUs (AMD EPYC).", "r²SCAN relaxation in our DFT code (136 atoms): 158 s on 16 vCPUs (Intel Xeon).", "r²SCAN single point in our DFT code (136 atoms): 438 s on 16 vCPUs (AMD EPYC)."]}